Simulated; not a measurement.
{"formula": "CuCrO2", "space_group": "R-3m", "property": "relaxed structure and ground state", "method": {"name": "r²SCAN+D3", "program": "dft", "in_general": "The crystal is relaxed with density functional theory in a plane-wave PAW code, using r²SCAN+D3, with spin. That is r²SCAN, a meta-GGA functional, with the D3(BJ) correction for dispersion forces. DFT starts from a learned potential's guess (PET-MAD or PET-OMat) where that lies near the starting structure, and from the starting structure too where the guess goes far. A few collinear magnetic orders are tried wherever a moment survives, and the relaxation keeps the starting symmetry unless such an order lowers it. All this is at 0 K, for perfectly ordered crystals, without zero-point energy, spin–orbit coupling or a Hubbard U. D3 adds an attraction between pairs of atoms, whose strength goes by their elements and their numbers of neighbours. It is used with Becke–Johnson damping and without its three-body term. D4 has one, but its pair terms differ too, since they depend on charges and have other fitted numbers. In the binding between layers, chains or molecules, that difference outweighed the triples in about half of 38 crystals that we compared. For some elements the pairs' strength can change abruptly with the number of neighbours, which put steps of up to 75 meV per atom in the energies of their measured crystals as we scaled the cells. Such steps turned up with Cr, Mn, Fe, Co, Ni, Ge, Mo, Tc, Ru, Pd, In, Sn, W, Re, Tl and Pb, though seldom with some of them.", "caveats": ["r²SCAN binds monovalent Cu in oxides too weakly against divalent Cu and the metal, by about 0.1 eV for each Cu atom in our test against measurement. So it makes Cu₂O unstable against CuO and Cu, though the real one is stable."]}, "notes": ["r²SCAN binds monovalent Cu in oxides too weakly against divalent Cu and the metal, by about 0.1 eV for each Cu atom in our test against measurement. So it makes Cu₂O unstable against CuO and Cu, though the real one is stable.", "The dispersion term of r²SCAN+D3 can change abruptly with an atom's number of neighbours. As we scaled measured crystals' cells, this put steps of up to 53 meV per atom in the energies of some with Cr. We didn't check this crystal or its elements' references for such a step. One could make its cell and energy wrong."], "caution": "Some of these results are doubtful; see the notes after them.", "structure": {"cell": {"a": 2.943, "c": 17.115}, "sites": [["Cu", "3a", 0, 0, 0], ["Cr", "3b", 0, 0, 0.5], ["O", "6c", 0, 0, 0.1071]], "relaxed_in": "r²SCAN+D3", "starting_structure": "a measured one from the Crystallography Open Database", "before_relaxation": {"space_group": "R-3m", "cell": {"a": 2.973, "c": 17.1}, "sites": [["Cu", "3a", 0, 0, 0], ["Cr", "3b", 0, 0, 0.5], ["O", "6c", 0, 0, 0.1079]]}}, "values": {"volume_Å3_per_atom": 10.7, "density_g_per_cm3": 5.73, "formation_energy_eV_per_atom": -1.755, "band_gap_eV": 1.96, "least_direct_gap_eV": 2.21, "magnetic_order": "antiferromagnetic", "net_spin_moment_μB_per_formula_unit": 0.0, "largest_atomic_spin_moment_μB": 2.39}, "measured": ["Measured at an unlisted temperature: a = 2.973 Å and c = 17.100 Å (Zeitschrift für Kristallographie 211, 482, 1996; COD 8104066). The relaxed volume is 1.9% smaller. In the measured cell, the relaxed fractional coordinates put every atom within 0.02 Å of its measured place."], "notes_on_the_results": {"notes": ["Relaxed CuCrO₂: space group R-3m, 4 atoms in the primitive cell, 10.70 Å³ per atom, 5.73 g/cm³", "Neighbours: Cu has 2 O at 1.83 Å (180° apart). Cr has 6 O at 1.98 Å [CrO₆ octahedron, angles 84 to 96°]. O has 1 Cu at 1.83 Å and 3 Cr at 1.98 Å. The shortest Cu–Cu distance is 2.94 Å, Cr–Cr 2.94 Å and Cu–Cr 3.32 Å.", "Formation energy: −1.755 eV per atom, from fcc Cu (space group Fm-3m), antiferromagnetic bcc Cr (space group Im-3m) and O₂ molecules.", "Magnetism: antiferromagnetic, with no net moment. Spins are opposed in 2/3 of the Cr–Cr pairs at 2.94 Å. The spins form (110) layers 1.5 Å apart, two up and two down. The moments within atomic spheres, whose radii are about 0.4 of each atom's shortest bond and so grow with it, are Cr ±2.39 μB.", "This is the lowest state found from ten collinear starts. On the structure relaxed from parallel spins, rougher runs with fewer k-points give the states these energies in meV per Cr, by the share of Cr–Cr pairs that are opposed: this order (2/3 at 2.97 Å, 1/3 at 5.14 Å, 1/3 at 5.92 Å and 2/3 at 5.94 Å), −12.8; 2/3 at 2.97 Å, 1/3 at 5.14 Å, half at 5.92 Å and 2/3 at 5.94 Å, −12.4; 2/3 at 2.97 Å, 1/3 at 5.14 Å, 2/3 at 5.92 Å and 2/3 at 5.94 Å, −12.1; 2/3 at 2.97 Å, 2/3 at 5.14 Å, 2/3 at 5.92 Å and none at 5.94 Å, −10.9; parallel, 0. With each relaxed and with the full k-points, this state lies 22 meV per Cr below parallel spins. The list leaves out further states, from −10.8 up.", "By our own fit to the orders' energies, the Cr–Cr pairs at 2.97 Å favour opposed spins, yet this order has 1/3 of them parallel. So a non-collinear order, which this search leaves out, is likely to be lower on the undistorted crystal, although this order's distortion can make up for that.", "This order strains the crystal by up to 0.5% and shifts atoms by up to 0.02 Å, which is averaged out in the structure above.", "Band gap (r²SCAN+D3): 1.96 eV, indirect. The least direct gap is 2.21 eV. That is in the zone of the magnetic cell, which is 4 times as large as the crystal's primitive cell and folds its bands."]}, "run_times": {"this_calculation": ["r²SCAN+D3 single point, 15 runs: from 1 s (4 atoms, 196 k-points, light settings) to 21 s (16 atoms, 64 k-points, spin-polarised, light settings) on 4 vCPUs, summing to 2.2 min.", "r²SCAN+D3 single point, 3 runs (spin-polarised): from 4 s (16 atoms, 64 k-points, light settings) to 45 s (16 atoms, 400 k-points) on 16 vCPUs (AMD EPYC), summing to 60 s.", "r²SCAN+D3 relaxation, 2 runs (spin-polarised): 14 s (4 atoms, 256 k-points, 7 steps) and 21 s (8 atoms, 100 k-points, 6 steps) on 4 vCPUs (AMD EPYC).", "r²SCAN+D3 relaxation (16 atoms, 60 k-points, spin-polarised, 6 steps): 26 s on 16 vCPUs (AMD EPYC).", "r²SCAN+D3 single point with band energies, 2 runs (16 atoms, 400 k-points, spin-polarised): 42 s (bands at 72 k-points) and 45 s (bands at 128 k-points) on 16 vCPUs (AMD EPYC).", "s-dftd3, D3 dispersion energies at several volumes (4 atoms): 1 s on 4 vCPUs (Intel Xeon).", "Together these used 58 vCPU-minutes."]}}